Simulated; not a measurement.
{"formula": "Ti6RuAl", "space_group": "C2/m", "property": "Bader charges", "method": {"name": "r²SCAN, with Bader's analysis of the density", "program": "our DFT code", "known_error": "In our tests on over 100 crystals, our DFT code's and VASP's mean charges of an element differed by 0.01 e in the median, and by about 0.3 e at most, in perchlorates, where our DFT code's match a calculation with all the electrons."}, "notes": ["A Bader charge is not an oxidation state: in a salt it's usually smaller, and in an alloy it also counts how the atoms share the space.", "Our own script averages the atoms' charges, and gives any maximum of the density on a bond between two like atoms of a non-metal or metalloid to those atoms.", "Electrons between the atoms, as in an electride, count as an atom's unless the density has a maximum there."], "structure": {"cell": {"a": 5.535, "b": 8.979, "c": 5.285, "beta": 99.17}, "sites": [["Ti", "4i", 0.243, 0, 0.441], ["Ti", "8j", 0.1319, 0.2243, 0.7469], ["Ru", "2a", 0, 0, 0], ["Al", "2b", 0, 0.5, 0]], "relaxed_in": "r²SCAN", "starting_structure": "a calculated one from the Alexandria database"}, "values": {"mean_charges_e": {"Ti": 0.52, "Ru": -2.79, "Al": -0.35}, "mean_basin_volumes_Å3": {"Ti": 14.1, "Ru": 26.8, "Al": 18.3}}, "ground_state": {"method": "r²SCAN", "program": "our DFT code", "energy_above_hull_meV_per_atom": 70, "magnetic_order": "none"}, "run_times": {"this_property": ["Our DFT code, r²SCAN single point with Bader charges (8 atoms, 672 k-points): 17 s on 16 vCPUs (AMD EPYC)."]}}